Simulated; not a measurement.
{"series": "adsorption of a growth species, as the face changes (reaction: GaH(g) → GaH*; crystal: InN; cover: H)", "what_changes": "the face", "about": "These values are gathered from the members' own records, and the series may have further members that aren't given here. A pair of members is compared in the methods that have both. The methods disagree on it if two put it in opposite orders, each by more than any stated margin, and it's otherwise too close to tell if one is within that margin. Signs are counted likewise. A percentage is null where the mean size is within the margin. Agreement between methods doesn't show that they're right.", "quantities": [{"quantity": "the adsorption energy, in eV", "methods_and_checks": ["Plane-wave PAW DFT on slabs in the DFT code, with no zero-point terms. A learned potential proposed the structures, r²SCAN+rVV10 converged them, and any other method is a single point on those. This sort of step hasn't been checked against measurements. Where 17 of our saddles' energies from the gas were set against experiments, mostly for small molecules on silicon and metals, r²SCAN+rVV10 was off by 0.38 eV on average (70% of their mean size), and too low in 16. On the same structures the error was 0.30 eV (55%) in rev-vdW-DF2, 0.28 eV (51%) in RPBE. RPBE has no dispersion term, so can put a state that dispersion binds, as it does a large adsorbed molecule, far too high. The methods' agreement is therefore also counted without it."], "members": [{"member": "(000-1), with one top atom in four uncovered", "r²SCAN+rVV10": -1.72, "HSE06-D3(BJ)": -1.72, "rev-vdW-DF2": -1.41, "RPBE": -0.9}, {"member": "(0001), with one top atom in four uncovered", "r²SCAN+rVV10": -2.64, "HSE06-D3(BJ)": -2.58, "rev-vdW-DF2": -2.17, "RPBE": -1.72}, {"member": "(0001)-2×2 with N adatoms", "note": "Its own record lists a doubt. It opens a bond of the surface's as it binds.", "r²SCAN+rVV10": -2.7, "HSE06-D3(BJ)": -2.75, "rev-vdW-DF2": -2.24, "RPBE": -1.84}], "agreement": {"margin": 0.03, "all methods but RPBE": {"on_each_member's_sign": {"agree": 3, "disagree": 0}, "on_each_pair's_order": {"agree": 3, "disagree": 0}}, "all methods": {"on_each_member's_sign": {"agree": 3, "disagree": 0}, "on_each_pair's_order": {"agree": 3, "disagree": 0}}, "HSE06-D3(BJ) against r²SCAN+rVV10": {"on_each_member's_sign": {"agree": 3, "disagree": 0}, "on_each_pair's_order": {"agree": 3, "disagree": 0}, "mean_difference": 0.00333, "mean_absolute_difference_as_percent_of_the_mean_size": 1.6, "mean_absolute_difference_in_changes_between_members_as_percent_of_their_mean_size": 11.2}, "rev-vdW-DF2 against r²SCAN+rVV10": {"on_each_member's_sign": {"agree": 3, "disagree": 0}, "on_each_pair's_order": {"agree": 3, "disagree": 0}, "mean_difference": 0.413, "mean_absolute_difference_as_percent_of_the_mean_size": 17.6, "mean_absolute_difference_in_changes_between_members_as_percent_of_their_mean_size": 16.3}, "RPBE against r²SCAN+rVV10": {"on_each_member's_sign": {"agree": 3, "disagree": 0}, "on_each_pair's_order": {"agree": 3, "disagree": 0}, "mean_difference": 0.867, "mean_absolute_difference_as_percent_of_the_mean_size": 36.8, "mean_absolute_difference_in_changes_between_members_as_percent_of_their_mean_size": 10.2}}}]}